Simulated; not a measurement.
{"material": "amorphous Mg₀.₇Hf₀.₃O₁.₃ on SiGe", "family": "amorphous insulators on silicon, germanium and other cubic channels", "design": {"channel": "SiGe", "host": "Mg", "guest": "Hf", "share": 0.3, "nitrogen": 0}, "what": "one cell of amorphous Mg₀.₇Hf₀.₃O₁.₃", "formula": "Hf15Mg35O65", "method": "Quenched from the melt with the learned potential PET-MAD, which also gave the vibrations, and relaxed with its cell in r²SCAN (our DFT code). The gap with vibrations is from one snapshot, so its difference from the gap at rest is noisy. A gap is at Γ. It passes over one filled level for every 20 anions, and up to as many empty ones that are spread over fewer than ten atoms. The optical permittivity is from r²SCAN in VASP.", "check_against_measurements": {"summary": "This method failed its check, against internal photoemission from one group on 12 channels and photoemission from seven groups on silicon. Between channels, a change in the insulator's conduction edge over the channel's valence edge was 0.68 eV off (root mean square), where 0.5 was allowed and predicting no change gives 0.70. A change of insulator was 0.69 eV off for electrons, against 0.64, and 0.87 for holes, against 0.92. Without silica, both were about twice as far off as predicting no change. Against internal photoemission, the conduction edges of insulators other than silica lay 0.5 eV too low on silicon, on average, and 0.5 eV too high on germanium. Barriers for holes were 0.7 eV too high on average, and Al₂O₃'s and HfO₂'s on silicon 0.9 to 2.3 eV too high. Nine of the alloy channels weren't compared, SiGe among them. The channel's gap, which the barrier for electrons subtracts, is unchecked, as are the density, the permittivity and the bonds.", "properties": {}}, "caveats": ["By our own rule, a cell is partly crystallised if its cations' strongest Bragg peak is over half a perfect crystal's. Glassy ones have 0.15 to 0.4 of it, and some lie between.", "The hybrid's gaps of these glasses can miss those of real films by about 2 eV either way. Silica's is 9.9 eV against a measured 8.9 (Afanas'ev and Stesmans, 2000)."], "quench_ps": 14.4, "partly_crystallised": false, "density_g_cm3": 5.465, "optical_permittivity_zz": 3.286, "gap_ev": {"r2scan": 4.08, "hse06": 5.06, "dielectric_dependent_pbe0": 6.305, "dielectric_dependent_pbe0_with_vibrations": 6.169}, "cations": {"Hf": {"anions_around": 5.933, "median_bond_angstrom": 2.081}, "Mg": {"anions_around": 4.714, "median_bond_angstrom": 2.03}}, "largest_force_left_ev_angstrom": 0.014, "structure_from_learned_potential": {"lattice_angstrom": [[11.157, 0.0, 0.0], [0.0, 11.157, 0.0], [0.0, 0.0, 11.157]], "sites_fractional": [["O", 0.2309, 0.8495, 0.0434], ["O", 0.8327, 0.7879, 0.7929], ["O", 0.4916, 0.8762, 0.5305], ["O", 0.0717, 0.7, 0.1534], ["Hf", 0.2178, 0.773, 0.2396], ["O", 0.2261, 0.5294, 0.572], ["O", 0.981, 0.8718, 0.5959], ["Mg", 0.4901, 0.9534, 0.3736], ["Mg", 0.778, 0.3668, 0.8921], ["Hf", 0.9357, 0.8326, 0.2076], ["O", 0.6908, 0.658, 0.9488], ["Hf", 0.7389, 0.5802, 0.0998], ["Mg", 0.3824, 0.9239, 0.9799], ["Mg", 0.4757, 0.2329, 0.4255], ["Hf", 0.2523, 0.1085, 0.526], ["O", 0.3152, 0.6455, 0.1503], ["Hf", 0.2116, 0.6641, 0.9873], ["Mg", 0.8081, 0.8018, 0.9664], ["Mg", 0.2926, 0.5954, 0.7253], ["Mg", 0.9886, 0.1089, 0.2746], ["O", 0.8581, 0.0006, 0.2212], ["O", 0.5721, 0.8148, 0.7655], ["O", 0.571, 0.5612, 0.7386], ["O", 0.5024, 0.813, 0.0386], ["Mg", 0.4722, 0.7236, 0.1829], ["Mg", 0.5226, 0.7041, 0.9001], ["O", 0.6417, 0.1318, 0.4551], ["O", 0.7737, 0.4767, 0.5028], ["O", 0.7149, 0.7299, 0.5544], ["O", 0.3435, 0.9697, 0.8201], ["O", 0.848, 0.4994, 0.8062], ["Hf", 0.538, 0.7194, 0.6121], ["O", 0.4178, 0.3792, 0.0859], ["Mg", 0.474, 0.9706, 0.6926], ["Mg", 0.4146, 0.1988, 0.1213], ["O", 0.3803, 0.8296, 0.3029], ["Mg", 0.1042, 0.5602, 0.4485], ["Mg", 0.157, 0.3085, 0.3433], ["O", 0.9189, 0.282, 0.9746], ["O", 0.9483, 0.8905, 0.029], ["O", 0.9602, 0.566, 0.3408], ["O", 0.7432, 0.4345, 0.2511], ["O", 0.2141, 0.9317, 0.5472], ["O", 0.8455, 0.27, 0.6099], ["Hf", 0.513, 0.3842, 0.7411], ["Mg", 0.3083, 0.3722, 0.9273], ["O", 0.0304, 0.3354, 0.2048], ["Mg", 0.0744, 0.8583, 0.4531], ["O", 0.5576, 0.2177, 0.2356], ["O", 0.2095, 0.4786, 0.3173], ["Mg", 0.7151, 0.9272, 0.7821], ["Mg", 0.8787, 0.3384, 0.444], ["Mg", 0.0026, 0.5007, 0.9017], ["Mg", 0.5999, 0.95, 0.0798], ["O", 0.9435, 0.0861, 0.8503], ["Mg", 0.2944, 0.4706, 0.1679], ["O", 0.2843, 0.297, 0.4917], ["O", 0.8094, 0.0203, 0.6391], ["O", 0.3462, 0.7437, 0.6557], ["O", 0.6138, 0.9636, 0.2535], ["Hf", 0.8535, 0.6317, 0.4626], ["Hf", 0.566, 0.3998, 0.1912], ["O", 0.1764, 0.4824, 0.027], ["Hf", 0.1758, 0.3686, 0.6272], ["O", 0.1077, 0.9192, 0.2761], ["O", 0.8967, 0.8083, 0.3881], ["O", 0.0962, 0.6502, 0.8496], ["O", 0.6641, 0.2858, 0.7919], ["O", 0.3272, 0.4212, 0.749], ["O", 0.1215, 0.1578, 0.6653], ["O", 0.4782, 0.5936, 0.4984], ["Mg", 0.2441, 0.8735, 0.7181], ["O", 0.4789, 0.0686, 0.0246], ["Mg", 0.9129, 0.4378, 0.6558], ["Mg", 0.3177, 0.1449, 0.811], ["Mg", 0.2292, 0.0647, 0.2715], ["Mg", 0.1278, 0.2471, 0.0804], ["O", 0.7961, 0.7447, 0.1463], ["O", 0.6875, 0.4051, 0.0374], ["Hf", 0.6975, 0.1779, 0.628], ["Mg", 0.1021, 0.9487, 0.9711], ["O", 0.4835, 0.4035, 0.3541], ["Hf", 0.9946, 0.0224, 0.6922], ["O", 0.0579, 0.3918, 0.7629], ["Hf", 0.7031, 0.115, 0.2798], ["O", 0.3535, 0.6417, 0.8901], ["O", 0.9683, 0.6178, 0.5925], ["O", 0.5741, 0.5844, 0.1809], ["Hf", 0.8769, 0.0695, 0.0219], ["Mg", 0.045, 0.5216, 0.1927], ["O", 0.7561, 0.1769, 0.1064], ["Mg", 0.8152, 0.8778, 0.5361], ["O", 0.6095, 0.0649, 0.7469], ["O", 0.1797, 0.7228, 0.4078], ["Mg", 0.9921, 0.7454, 0.7322], ["O", 0.3698, 0.0822, 0.3854], ["O", 0.1169, 0.1356, 0.3899], ["Mg", 0.3466, 0.4828, 0.4405], ["O", 0.0915, 0.9068, 0.7954], ["Mg", 0.6014, 0.4663, 0.4744], ["O", 0.8546, 0.2229, 0.3154], ["O", 0.5565, 0.3218, 0.58], ["O", 0.3805, 0.121, 0.6437], ["Mg", 0.3251, 0.7966, 0.487], ["Mg", 0.0402, 0.2385, 0.8441], ["Hf", 0.8564, 0.3332, 0.1481], ["O", 0.9076, 0.5066, 0.0733], ["O", 0.7306, 0.9674, 0.9614], ["O", 0.4429, 0.2657, 0.8636], ["Mg", 0.741, 0.6334, 0.7807], ["O", 0.0461, 0.0926, 0.0949], ["O", 0.1997, 0.2268, 0.9191], ["O", 0.0436, 0.3841, 0.5038], ["O", 0.2575, 0.2177, 0.1941], ["Mg", 0.574, 0.1537, 0.8947]]}, "structure_after_r2scan": {"lattice_angstrom": [[11.156, 0.087, 0.095], [0.087, 11.258, 0.043], [0.095, 0.043, 11.053]], "sites_fractional": [["O", 0.2314, 0.8509, 0.043], ["O", 0.8327, 0.7892, 0.7924], ["O", 0.4902, 0.8737, 0.5291], ["O", 0.0737, 0.7013, 0.1529], ["Hf", 0.218, 0.7775, 0.2366], ["O", 0.2269, 0.5312, 0.569], ["O", 0.9835, 0.8717, 0.6004], ["Mg", 0.487, 0.9525, 0.3719], ["Mg", 0.7799, 0.3694, 0.8895], ["Hf", 0.9331, 0.8263, 0.2114], ["O", 0.6923, 0.6588, 0.951], ["Hf", 0.7373, 0.5808, 0.104], ["Mg", 0.3831, 0.9235, 0.9766], ["Mg", 0.4667, 0.2317, 0.4484], ["Hf", 0.2464, 0.1059, 0.5251], ["O", 0.3144, 0.6466, 0.1502], ["Hf", 0.2077, 0.6657, 0.9869], ["Mg", 0.8087, 0.7974, 0.9684], ["Mg", 0.2809, 0.5972, 0.7296], ["Mg", 0.9895, 0.0992, 0.2747], ["O", 0.8566, 0.9965, 0.2213], ["O", 0.57, 0.8144, 0.7654], ["O", 0.57, 0.5633, 0.7445], ["O", 0.5014, 0.8122, 0.0397], ["Mg", 0.4705, 0.7204, 0.1832], ["Mg", 0.5225, 0.7021, 0.9012], ["O", 0.6408, 0.1401, 0.4567], ["O", 0.7772, 0.4751, 0.505], ["O", 0.715, 0.7279, 0.56], ["O", 0.3429, 0.9718, 0.816], ["O", 0.8485, 0.5023, 0.8036], ["Hf", 0.5345, 0.7171, 0.6134], ["O", 0.4182, 0.3805, 0.0846], ["Mg", 0.4745, 0.9727, 0.6875], ["Mg", 0.4154, 0.1997, 0.1193], ["O", 0.3791, 0.8309, 0.301], ["Mg", 0.1037, 0.5623, 0.4454], ["Mg", 0.1572, 0.3091, 0.3409], ["O", 0.9342, 0.3089, 0.9686], ["O", 0.9498, 0.8839, 0.0301], ["O", 0.96, 0.5727, 0.3373], ["O", 0.7422, 0.4287, 0.2544], ["O", 0.2152, 0.9306, 0.5462], ["O", 0.8479, 0.2674, 0.6113], ["Hf", 0.5148, 0.3885, 0.7463], ["Mg", 0.3053, 0.3711, 0.9268], ["O", 0.0316, 0.3391, 0.2062], ["Mg", 0.074, 0.8588, 0.4538], ["O", 0.5635, 0.217, 0.2208], ["O", 0.2116, 0.4776, 0.3163], ["Mg", 0.7099, 0.925, 0.7853], ["Mg", 0.882, 0.3339, 0.4432], ["Mg", 0.0007, 0.4895, 0.9049], ["Mg", 0.5954, 0.9467, 0.0837], ["O", 0.9369, 0.0922, 0.8542], ["Mg", 0.2952, 0.4747, 0.1647], ["O", 0.2836, 0.2939, 0.4897], ["O", 0.8089, 0.0205, 0.6408], ["O", 0.3433, 0.7403, 0.6556], ["O", 0.6157, 0.9682, 0.2559], ["Hf", 0.8518, 0.6307, 0.464], ["Hf", 0.5656, 0.397, 0.1896], ["O", 0.1759, 0.4855, 0.0276], ["Hf", 0.1792, 0.3729, 0.6234], ["O", 0.1039, 0.9218, 0.2761], ["O", 0.8957, 0.8089, 0.3933], ["O", 0.1041, 0.6462, 0.8406], ["O", 0.6658, 0.2851, 0.795], ["O", 0.3285, 0.4237, 0.7484], ["O", 0.1177, 0.1522, 0.6671], ["O", 0.483, 0.5926, 0.4951], ["Mg", 0.2437, 0.8731, 0.7199], ["O", 0.4768, 0.0661, 0.0236], ["Mg", 0.9151, 0.4386, 0.6526], ["Mg", 0.3216, 0.1463, 0.8079], ["Mg", 0.232, 0.0655, 0.2689], ["Mg", 0.1233, 0.2464, 0.0766], ["O", 0.7932, 0.7436, 0.1516], ["O", 0.6898, 0.4086, 0.0373], ["Hf", 0.699, 0.1794, 0.6307], ["Mg", 0.1033, 0.9507, 0.9747], ["O", 0.4853, 0.3946, 0.3572], ["Hf", 0.9919, 0.0214, 0.6974], ["O", 0.0601, 0.3925, 0.7583], ["Hf", 0.7024, 0.1181, 0.2802], ["O", 0.3529, 0.6444, 0.8919], ["O", 0.9686, 0.6181, 0.5905], ["O", 0.5722, 0.5816, 0.1877], ["Hf", 0.8735, 0.0565, 0.0256], ["Mg", 0.0461, 0.5228, 0.1907], ["O", 0.7667, 0.1804, 0.101], ["Mg", 0.8166, 0.8735, 0.5452], ["O", 0.6069, 0.065, 0.7481], ["O", 0.1789, 0.7239, 0.4061], ["Mg", 0.9927, 0.7421, 0.7314], ["O", 0.3684, 0.0821, 0.3829], ["O", 0.1168, 0.1362, 0.3887], ["Mg", 0.35, 0.4856, 0.4368], ["O", 0.0907, 0.9088, 0.8004], ["Mg", 0.6054, 0.4621, 0.4694], ["O", 0.8572, 0.218, 0.3146], ["O", 0.5571, 0.3259, 0.5857], ["O", 0.3829, 0.1244, 0.6344], ["Mg", 0.3242, 0.7947, 0.4852], ["Mg", 0.0412, 0.2387, 0.8383], ["Hf", 0.8609, 0.335, 0.1462], ["O", 0.9069, 0.5137, 0.078], ["O", 0.7287, 0.9617, 0.9651], ["O", 0.4428, 0.2652, 0.8647], ["Mg", 0.7416, 0.6362, 0.7788], ["O", 0.043, 0.0925, 0.0908], ["O", 0.1996, 0.2291, 0.9143], ["O", 0.0445, 0.386, 0.5016], ["O", 0.2551, 0.215, 0.1875], ["Mg", 0.5746, 0.1541, 0.8965]]}, "run_times": ["r²SCAN and HSE06 on the channel's crystal in our DFT code (8 atoms): 40 s on 16 vCPUs (AMD EPYC).", "melt, quench and vibrations of the glass with PET-MAD, 6 runs (115 atoms): 2,476 to 5,601 s each on 4 vCPUs (AMD EPYC).", "r²SCAN relaxation of the glass in our DFT code, 6 runs (115 atoms): 113 to 581 s each on 16 vCPUs (AMD EPYC, Intel Xeon).", "levels of the glass in our DFT code, once with HSE06 and twice with dielectric-dependent PBE0, 6 runs (115 atoms): 352 to 670 s each on 16 vCPUs (AMD EPYC, Intel Xeon).", "melt and quench of the insulator on the channel with PET-MAD, 10 runs (242 atoms): 709 to 1,594 s each on 16 vCPUs (AMD EPYC, Intel Xeon).", "r²SCAN relaxation of the stack in our DFT code, 10 runs (242 atoms): 151 to 756 s each on 16 vCPUs (AMD EPYC, Intel Xeon)."]}